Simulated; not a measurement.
{"formula": "NbCo2Pt", "space_group": "P4/mmm", "property": "relaxed structure and formation energy", "method": {"name": "r²SCAN", "program": "dft", "known_error": "On magnetic metals in our tests, it missed measured formation enthalpies by 0.08 eV per atom and volumes by 2% on average. Its competing phases and elements may have used any of our builds. Put on one zero, their energies agreed within 0.13 meV per atom in nine of ten, but about one magnetic run in fifty ended in another state."}, "notes": ["A learned potential took the relaxation's first steps, and DFT finished it. No distortion of lower symmetry was looked for, except any that an order of spins or orbitals brings, so the crystal may be unstable against one.", "The values with spin–orbit coupling rest on a further run, with no atom moved and the spins started along c. All the others leave it out.", "The hull is built from a list of measured and predicted phases of these elements, in the same method. Most of those were relaxed by a learned potential and then loosely by DFT, which in a few left the potential's cell as it was.", "In our tests the cohesive energies of 22 transition metals missed by 0.4 eV per atom on average, and a compound carries its elements' errors in proportion.", "The states at the Fermi level are averaged over about 0.1 eV.", "The formation energy is relative to bcc Nb, ferromagnetic fcc Co (lower in r²SCAN than its usual form) and fcc Pt.", "Our list of phases has no other structure of this formula, so none was compared.", "r²SCAN puts the magnetic metals Cr, Fe and Co too low in energy beside many of their compounds, so one that has been made can seem unstable, most of all where that element is among its competing phases. In our tests, the formation energies of CoSb, Co₂P, Zr₂Co, HfCo₂, FeGe, FeSi and Cr₃Si lay about 0.1 to 0.2 eV per atom above measured ones, but those of Pt's alloys with Cr or Fe (CrPt₃, FePt, FePt₃ and Fe₃Pt) lay about as far below.", "r²SCAN can give a metal moments that are too large, or that the real one lacks, and can choose the wrong order."], "values": {"formation_energy_eV_per_atom": -0.281, "energy_above_hull_meV_per_atom": 73, "cohesive_energy_eV_per_atom": 5.67, "band_gap_eV": 0.0, "states_at_fermi_level_per_eV_per_atom": 0.28, "unenhanced_sommerfeld_coefficient_mJ_per_K2_per_mol_of_atoms": 0.66, "density_g_per_cm3": 12.79, "volume_Å3_per_atom": 13.18, "magnetic_order": "ferromagnetic", "kind_of_order_is_decided_in_this_method": true, "net_moment_μB_per_formula_unit": 0.95, "formation_energy_with_spin_orbit_eV_per_atom": -0.282, "band_gap_with_spin_orbit_eV": 0.0, "states_at_fermi_level_with_spin_orbit_per_eV_per_atom": 0.29, "dimensions_of_bonding": 3, "is_polar": false, "nearest_neighbours_Å": {"Co–Pt": 2.63, "Nb–Co": 2.63}, "neighbours": {"Nb": "8 Co at 2.63 Å and 4 Pt at 2.69 Å [cuboctahedron]", "Co": "4 Nb at 2.63 Å, 4 Pt at 2.63 Å and 4 Co at 2.69 Å [cuboctahedron]", "Pt": "8 Co at 2.63 Å and 4 Nb at 2.69 Å [cuboctahedron]"}, "shortest_distances_of_other_pairs_Å": {"Nb–Nb": 3.63, "Pt–Pt": 3.63}, "lowest_mixture_of_other_formulas": [{"formula": "NbPt", "space_group": "P4/mmm", "share_of_atoms": 0.5, "formation_energy_eV_per_atom": -0.71, "structure_is_by_analogy": true}, {"formula": "Co", "share_of_atoms": 0.5}], "energy_above_that_mixture_meV_per_atom": 73}, "structure": {"cell": {"a": 3.809, "c": 3.633}, "sites": [["Nb", "1a", 0, 0, 0], ["Co", "2e", 0, 0.5, 0.5], ["Pt", "1c", 0.5, 0.5, 0]], "relaxed_in": "r²SCAN", "before_relaxation": {"source": "a calculated one from the Alexandria database", "space_group": "P4/mmm", "cell": {"a": 3.847, "c": 3.638}, "sites": [["Nb", "1a", 0, 0, 0], ["Co", "2e", 0, 0.5, 0.5], ["Pt", "1c", 0.5, 0.5, 0]]}}, "run_times": {"relaxation_and_ground_state": ["The learned potential PET-OMat, first guess at the structure, which DFT may not use (4 atoms): 12 s on 4 vCPUs (AMD EPYC).", "r²SCAN single point (4 atoms, 180 k-points, spin-polarised): 10 s on 4 vCPUs (AMD EPYC).", "r²SCAN relaxation (4 atoms, 686 k-points, spin-polarised, 6 steps): 15 s on 4 vCPUs (AMD EPYC).", "r²SCAN relaxation, 5 runs (spin-polarised): from 12 s (4 atoms, 3,888 k-points, 4 steps) to 54 s (8 atoms, 2,000 k-points, 4 steps) on 16 vCPUs (AMD EPYC), summing to 1.9 min.", "r²SCAN single point, 11 runs (light settings): from 5 s (4 atoms, 588 k-points, spin-polarised) to 28 s (8 atoms, 320 k-points, spin-polarised) on 4 vCPUs (AMD EPYC), summing to 2.4 min.", "r²SCAN single point, 2 runs (8 atoms, 2,000 k-points, spin-polarised): 32 to 42 s each on 16 vCPUs (AMD EPYC).", "r²SCAN single point with band energies (4 atoms, 4,000 k-points, bands at 356 k-points, spin-polarised): 15 s on 16 vCPUs (AMD EPYC).", "r²SCAN single point with density of states (4 atoms, 2,662 k-points, spin-polarised): 26 s on 4 vCPUs (AMD EPYC).", "r²SCAN+SOC single point with density of states (4 atoms, 2,662 k-points): 22 s on 16 vCPUs (AMD EPYC).", "Together these used 75 vCPU-minutes."]}}